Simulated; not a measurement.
{"formula": "NaHgBrF2", "space_group": "P2_1/m", "property": "refractive index and optical absorption", "method": {"name": "r²SCAN+rVV10 by independent particles, moved to HSE06's gap, without excitons, local fields, phonons or spin–orbit coupling", "program": "dft", "known_error": "In our tests on 54 crystals with direct gaps over 1.2 eV, it missed the refractive index measured below the gap by 3% on average, while Abbe numbers were about a quarter too high, and absorption near the edge was often only half the measured."}, "notes": ["If p, d or f levels of Hg form a band edge, spin–orbit coupling mixes them, which can brighten a weak or forbidden transition, though not one that parity forbids, and can shrink the spread between polarisations.", "The onsets share the error of HSE06's gap. In our tests on 150 semiconductors to which it gave 1 to 4 eV, HSE06 missed the measured gap by 0.3 eV on average, and was up to about 1 eV too narrow in ionic ones.", "Coordinates of k are in the reciprocal axes of the conventional cell.", "The remaining notes are on the crystal's structure and ground state.", "The gap of a halide in r²SCAN+rVV10 is typically 25 to 35% too narrow, by our tests."], "caution": "Some of these results are doubtful; see the notes after them.", "structure": {"cell": {"a": 6.195, "b": 4.261, "c": 7.569, "beta": 105.02}, "sites": [["Na", "2e", 0.1555, 0.25, 0.4196], ["Hg", "2e", 0.1964, 0.25, 0.9097], ["Br", "2e", 0.5259, 0.25, 0.7748], ["F", "2e", 0.0052, 0.25, 0.1151], ["F", "2e", 0.9446, 0.25, 0.6185]], "relaxed_in": "r²SCAN+rVV10", "starting_structure": "a calculated one from the Alexandria database"}, "values": {"refractive_index_at_long_wavelengths": 1.78, "electronic_permittivity": 3.18, "refractive_index_at_589_nm": 1.83, "refractive_index_at_589_nm_by_polarisation": {"along b": 1.73, "at 42° from c": 1.76, "at 27° from a": 1.99}, "birefringence_at_long_wavelengths": 0.226, "birefringence_at_589_nm": 0.256, "abbe_number": 22, "onset_of_direct_absorption_at_1_per_μm_eV": 3.69, "onset_above_band_gap_eV": 0.16, "onset_of_direct_absorption_at_10_per_μm_eV": 4.34, "direct_absorption_at_589_nm_per_μm": 0, "efficiency_of_an_ideal_solar_cell_0.5_μm_thick_by_direct_absorption_percent": 0.6}, "ground_state": {"method": "r²SCAN+rVV10", "program": "dft", "energy_above_hull_meV_per_atom": 47, "magnetic_order": "none"}, "notes_on_the_results": {"notes": ["Every transition is moved up by 0.91 eV, which makes the least direct gap 3.61 eV, as in HSE06. The band gap in HSE06 is 3.53 eV, and without phonons nothing is absorbed between the two.", "The transition across r²SCAN+rVV10's least direct gap, at a point near k = (0, 0.05, 0), is weak: its Kane energy 2|p|²/m is 0.24 eV, as a mean over polarisations. The first transition at that point whose mean Kane energy is 1 eV or more lies 0.61 eV higher.", "Some polarisation reaches 1 per μm at 3.64 eV, and at 3.98 eV all of them do, a spread of 0.33 eV. The first polarisation lies along b and the last at 51° from c, 90° apart.", "Up to 11 eV, the mean ε₂, smoothed by 0.1 eV, has peaks of 2.9 at 5.5 eV, 3.7 at 8.2 eV and 3.4 at 9.8 eV.", "Spin–orbit coupling, which is left out, narrows the least direct gap by 0.14 eV, and may move the onsets by as much."]}, "run_times": {"this_property": ["HSE06 single point with band energies (10 atoms, 48 k-points, bands at 6 k-points): 28 s on 16 vCPUs (Intel Xeon).", "r²SCAN+rVV10 single point with independent-particle optics (10 atoms, 96 k-points, 48-point k-mesh for the optics, 88 bands, k·p interpolation between the k-points): 74 s on 4 vCPUs (Intel Xeon).", "r²SCAN+rVV10 single point with independent-particle optics (10 atoms, 96 k-points, 1 k-point for the optics, 19 empty bands): 22 s on 4 vCPUs (Intel Xeon).", "Together these used 14 vCPU-minutes."]}}